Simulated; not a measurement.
{"formula": "CdZnTe2", "space_group": "Cm", "property": "point defect", "of": {"defect": "N on Te's site", "site": ["Te", "2a", 0.8088, 0, 0.7966]}, "method": {"name": "HSE06 supercell at one k-point, with the atoms held where r²SCAN+rVV10 left them after a search in PBEsol, and corrected for its size", "program": "VASP 6.6.1, with our DFT code for the band gap and the permittivities, and pydefect 0.10.1 for the correction"}, "notes": ["The remaining notes are on the crystal's structure and ground state.", "The gap in r²SCAN+rVV10 is typically 20 to 30% too narrow, by our tests.", "With spin–orbit coupling a gap in r²SCAN+rVV10 is usually too narrow, so it needn't be nearer the real one than the gap without."], "caution": "Some of these results are doubtful; see the notes after them.", "structure": {"cell": {"a": 16.469, "b": 4.433, "c": 7.714, "beta": 117.39}, "sites": [["Cd", "2a", 0, 0, 0], ["Cd", "2a", 0.2414, 0, 0.9093], ["Zn", "2a", 0.4921, 0, 0.4873], ["Zn", "2a", 0.7496, 0, 0.4172], ["Te", "2a", 0.0501, 0, 0.6985], ["Te", "2a", 0.3097, 0, 0.3185], ["Te", "2a", 0.5676, 0, 0.248], ["Te", "2a", 0.8088, 0, 0.7966]], "relaxed_in": "r²SCAN+rVV10", "starting_structure": "a calculated one from the Alexandria database"}, "values": {"stable_charges": null, "transition_levels": null}, "ground_state": {"method": "r²SCAN+rVV10", "program": "our DFT code", "energy_above_hull_meV_per_atom": 19, "magnetic_order": "none"}, "notes_on_the_results": {"notes": ["Charges from +1 to −1 were calculated, in a supercell of 48 atoms whose images lie 10.6 Å apart. There, at one mean-value k-point, away from Γ, VASP relaxed ten defect structures with PBEsol, and then, with r²SCAN+rVV10, the best at each charge that the defect held. A relaxation stops, often at its first step in the second functional, once it is predicted to gain under 4 meV more in the first or 8 meV in the second, and that gain is counted. One that runs out of steps may have up to 50 meV left. The size correction (after Kumagai and Oba) uses a static permittivity of 10.0 to 10.6 by axis. Of three sites it is on the one that is lowest at a charge of −1, by 0.08 and 0.19 eV in PBEsol. Its other charges were started only there, and on another site its levels may differ. Of the four sites that Te has, only three were calculated.", "VASP then ran HSE06 on three of the defect's structures and on the perfect cell, with the atoms held. Those are the states that were stable in r²SCAN or might become so, and the hybrid hasn't tested any other charge. The valence-band top is the perfect cell's highest level, moved by r²SCAN's step from its k-point to the true top, and the gap of 1.8 eV is HSE06's by our DFT code. These values leave out spin–orbit coupling, which narrows the ground state's gap by 0.25 eV.", "Its levels in HSE06 aren't settled, since not every run finished soundly.", "Counting from the valence-band top, the study from r²SCAN+rVV10's energies, in the same gap, has (0/−1) shallow, about 0.066 eV from the valence-band top by a hydrogen-like model.", "These further numbers aren't settled. By HSE06's own states, at 0 and −1, (0/−1) lies 0.04 eV above the valence-band top. The energy of so spread a hole depends on the cell. At its one k-point, the perfect crystal's highest filled level lies 0.25 eV below the valence-band top, and the hole gains up to 0.09 eV by exchange with itself.", "The remaining notes are on the crystal's structure and ground state.", "Another structure of this formula, one from the Materials Project in space group I-42d, lies 15 meV per atom below the crystal."], "on_the_method": {"known_error": "Only two deep acceptors' levels were checked, which were 0.06 and 0.13 eV deeper than measured."}}, "run_times": {"this_property": ["Our DFT code, r²SCAN single point, 2 runs (8 atoms): 11 s (45 k-points) and 26 s (160 k-points) on 4 vCPUs (AMD EPYC).", "Our DFT code, r²SCAN single point with band energies, 2 runs (8 atoms, 45 k-points): 12 s (bands at 5 k-points) and 32 s (bands at 92 k-points) on 4 vCPUs (AMD EPYC).", "Our DFT code, HSE06 single point (8 atoms, 72 k-points): 2.5 min on 16 vCPUs (AMD EPYC).", "Our DFT code, r²SCAN single point with band energies (8 atoms, 80 k-points, bands at 4 k-points): 19 s on 4 vCPUs (AMD EPYC).", "Our DFT code, r²SCAN DFPT Γ-point phonons, permittivity and Born charges with their ground state (8 atoms, 96 k-points, 450-point k-mesh for the density and further k-points of its own for the field's response): 2.1 min on 16 vCPUs (AMD EPYC).", "pydefect, finite-size charge corrections, 14 runs: 2 to 3 s each on 4 vCPUs, summing to 39 s.", "Its runs, timed or not, include those on the perfect crystal, and the semilocal search for the defect's structures."]}}